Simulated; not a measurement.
{"material": "amorphous Si₀.₇Ta₀.₃O₂.₁₅ on AlGaAs₂", "family": "amorphous insulators on silicon, germanium and other cubic channels", "design": {"channel": "AlGaAs2", "host": "Si", "guest": "Ta", "share": 0.3, "nitrogen": 0}, "what": "one periodic stack of amorphous Si₀.₇Ta₀.₃O₂.₁₅ and AlGaAs₂(001), with two interfaces", "formula": "Al24Ga24Ta14As40O111Si32", "method": "A stack is periodic, with two abrupt interfaces on AlGaAs₂(001), and has no native oxide, interlayer, hydrogen or fixed charge. Both of the channel's faces end in Al and Ga. The insulator has just enough extra anions to take the electrons of the faces' cut bonds. The channel is an unstrained, ordered cell of eight atoms, and not a random alloy. The insulator was melted and quenched between the faces by the learned potential PET-MAD, with every mass set to 25 u, under restraints that keep the channel whole, its back bonds free of anions, the anions apart and the film unpolarised. Then r²SCAN relaxed it for up to about eight steps at one k-point, with the channel's inner planes held, and lined up the two sides by the potentials at their atoms. The insulator's edges are medians over 6 cells of the glass alone, which PET-MAD quenched and r²SCAN relaxed. They are from PBE0 with 1/ε∞ of exact exchange, in one snapshot of PET-MAD's zero-point and 300 K vibrations. The channel's edges are HSE06's at r²SCAN's lattice, with the valence edge raised as spin–orbit coupling raises r²SCAN's. The code is our DFT code, but for the channel's lattice and spin–orbit shift and the glass's ε∞, which are VASP's.", "check_against_measurements": {"summary": "This method failed its check, against internal photoemission from one group on 12 channels and photoemission from seven groups on silicon. Between channels, a change in the insulator's conduction edge over the channel's valence edge was 0.68 eV off (root mean square), where 0.5 was allowed and predicting no change gives 0.70. A change of insulator was 0.69 eV off for electrons, against 0.64, and 0.87 for holes, against 0.92. Without silica, both were about twice as far off as predicting no change. Against internal photoemission, the conduction edges of insulators other than silica lay 0.5 eV too low on silicon, on average, and 0.5 eV too high on germanium. Barriers for holes were 0.7 eV too high on average, and Al₂O₃'s and HfO₂'s on silicon 0.9 to 2.3 eV too high. Nine of the alloy channels weren't compared, SiGe among them. The channel's gap, which the barrier for electrons subtracts, is unchecked, as are the density, the permittivity and the bonds.", "properties": {}}, "caveats": ["The potential feels no long-range field, and it sets where the ions near the interface end up, and so the interface's dipole. Melting eight pairs again in r²SCAN moved their mean barriers by up to 0.7 eV, and the standard errors leave that out.", "A stack has a gap if r²SCAN gives it over 0.3 eV at its one k-point. The others are averaged in, and the mean is unsound if they are the majority.", "By our own rule, a cell is partly crystallised if its cations' strongest Bragg peak is over half a perfect crystal's. Glassy ones have 0.15 to 0.4 of it, and some lie between.", "The hybrid's gaps of these glasses can miss those of real films by about 2 eV either way. Silica's is 9.9 eV against a measured 8.9 (Afanas'ev and Stesmans, 2000)."], "this_stack": {"electron_barrier_ev": 0.572, "hole_barrier_ev": 5.722, "r2scan_gap_at_one_k_point_ev": 0.519}, "mean_of_all_stacks": {"electron_barrier_ev": 0.99, "hole_barrier_ev": 5.31, "percent_with_a_gap": 90.0}, "partly_crystallised": false, "strongest_bragg_peak_of_the_cations": 0.169, "mean_atom_of_the_channel_faces": {"bonds_to_insulator_anions": 2.125, "bonds_to_insulator_cations": 0.312, "bonds_along_the_face": 0.0, "share_with_under_four_bonds": 0.0}, "largest_force_left_ev_angstrom": 0.081, "quench_ps": 13.8, "structure_from_learned_potential": {"lattice_angstrom": [[11.347, 0.0, 0.0], [0.0, 11.347, 0.0], [0.0, 0.0, 34.662]], "sites_fractional": [["Al", 0.9797, 0.9926, 0.4148], ["Ga", 0.2829, 0.2712, 0.4094], ["Al", 0.9715, 0.4829, 0.4232], ["Ga", 0.2427, 0.7935, 0.4108], ["Al", 0.4666, 0.9737, 0.4148], ["Ga", 0.7559, 0.2841, 0.4075], ["Al", 0.4754, 0.4955, 0.4017], ["Ga", 0.7737, 0.7818, 0.413], ["As", 0.1181, 0.374, 0.3742], ["As", 0.3836, 0.1235, 0.3689], ["As", 0.1121, 0.8941, 0.3673], ["As", 0.3552, 0.6385, 0.3698], ["As", 0.6276, 0.3916, 0.3624], ["As", 0.8718, 0.1324, 0.3729], ["As", 0.6226, 0.8778, 0.3726], ["As", 0.8832, 0.6282, 0.374], ["Al", 0.0041, 0.2509, 0.33], ["Ga", 0.253, 0.0081, 0.3279], ["Al", 0.0006, 0.7498, 0.3288], ["Ga", 0.2414, 0.4976, 0.3302], ["Al", 0.504, 0.2506, 0.3274], ["Ga", 0.7465, 0.002, 0.3302], ["Al", 0.4998, 0.7499, 0.3299], ["Ga", 0.7596, 0.5126, 0.327], ["As", 0.1246, 0.125, 0.2864], ["As", 0.3754, 0.375, 0.2864], ["As", 0.1246, 0.625, 0.2864], ["As", 0.3754, 0.875, 0.2864], ["As", 0.6246, 0.125, 0.2864], ["As", 0.8754, 0.375, 0.2864], ["As", 0.6246, 0.625, 0.2864], ["As", 0.8754, 0.875, 0.2864], ["Al", 0.0, 0.0, 0.2455], ["Ga", 0.25, 0.25, 0.2455], ["Al", 0.0, 0.5, 0.2455], ["Ga", 0.25, 0.75, 0.2455], ["Al", 0.5, 0.0, 0.2455], ["Ga", 0.75, 0.25, 0.2455], ["Al", 0.5, 0.5, 0.2455], ["Ga", 0.75, 0.75, 0.2455], ["As", 0.1246, 0.375, 0.2046], ["As", 0.3754, 0.125, 0.2046], ["As", 0.1246, 0.875, 0.2046], ["As", 0.3754, 0.625, 0.2046], ["As", 0.6246, 0.375, 0.2046], ["As", 0.8754, 0.125, 0.2046], ["As", 0.6246, 0.875, 0.2046], ["As", 0.8754, 0.625, 0.2046], ["Al", 0.0, 0.25, 0.1637], ["Ga", 0.25, 0.0, 0.1637], ["Al", 0.0, 0.75, 0.1637], ["Ga", 0.25, 0.5, 0.1637], ["Al", 0.5, 0.25, 0.1637], ["Ga", 0.75, 0.0, 0.1637], ["Al", 0.5, 0.75, 0.1637], ["Ga", 0.75, 0.5, 0.1637], ["As", 0.1246, 0.125, 0.1228], ["As", 0.3754, 0.375, 0.1228], ["As", 0.1246, 0.625, 0.1228], ["As", 0.3754, 0.875, 0.1228], ["As", 0.6246, 0.125, 0.1228], ["As", 0.8754, 0.375, 0.1228], ["As", 0.6246, 0.625, 0.1228], ["As", 0.8754, 0.875, 0.1228], ["Al", 0.9958, 0.0114, 0.0822], ["Ga", 0.2458, 0.2476, 0.083], ["Al", 0.0016, 0.5002, 0.0817], ["Ga", 0.257, 0.7405, 0.083], ["Al", 0.5046, 0.9947, 0.084], ["Ga", 0.7559, 0.25, 0.0796], ["Al", 0.5068, 0.4982, 0.0823], ["Ga", 0.7471, 0.7477, 0.0814], ["As", 0.1226, 0.3693, 0.0407], ["As", 0.3758, 0.1185, 0.0449], ["As", 0.1174, 0.8716, 0.049], ["As", 0.4032, 0.6368, 0.0443], ["As", 0.6315, 0.377, 0.037], ["As", 0.896, 0.1491, 0.0369], ["As", 0.6207, 0.8732, 0.0427], ["As", 0.8836, 0.6321, 0.0407], ["Al", 0.9936, 0.3056, 0.9852], ["Ga", 0.2517, 0.9803, 0.0099], ["Al", 0.9688, 0.7997, 0.0025], ["Ga", 0.2804, 0.4907, 0.0173], ["Al", 0.4863, 0.251, 0.0044], ["Ga", 0.7641, 0.0008, 0.0116], ["Al", 0.4891, 0.813, 0.9877], ["Ga", 0.779, 0.4972, 0.9992], ["Ta", 0.8419, 0.869, 0.7258], ["O", 0.1436, 0.5342, 0.7392], ["O", 0.3775, 0.6746, 0.532], ["Ta", 0.8536, 0.4082, 0.4996], ["O", 0.3833, 0.0986, 0.5121], ["O", 0.3152, 0.7951, 0.6364], ["O", 0.5037, 0.7914, 0.5906], ["Si", 0.1386, 0.3632, 0.5406], ["O", 0.7237, 0.6125, 0.686], ["O", 0.891, 0.4119, 0.9684], ["O", 0.0179, 0.4108, 0.6554], ["O", 0.2112, 0.2453, 0.5298], ["O", 0.5783, 0.4017, 0.847], ["O", 0.5218, 0.7173, 0.6608], ["O", 0.4652, 0.9338, 0.7335], ["Si", 0.6073, 0.0948, 0.8648], ["O", 0.7064, 0.2488, 0.6458], ["O", 0.1772, 0.8783, 0.8942], ["Si", 0.0549, 0.393, 0.8329], ["O", 0.6148, 0.1176, 0.5196], ["Ta", 0.2101, 0.8168, 0.9478], ["Si", 0.5741, 0.2685, 0.8305], ["O", 0.5139, 0.7102, 0.7521], ["Si", 0.6026, 0.2562, 0.6774], ["Ta", 0.5285, 0.7589, 0.5378], ["O", 0.5442, 0.2749, 0.7852], ["O", 0.6692, 0.8808, 0.7737], ["O", 0.8345, 0.039, 0.7282], ["O", 0.7571, 0.3371, 0.782], ["O", 0.6638, 0.8309, 0.7058], ["O", 0.144, 0.6591, 0.5256], ["O", 0.5497, 0.6917, 0.9646], ["O", 0.6927, 0.1938, 0.8446], ["Si", 0.5663, 0.8371, 0.7424], ["O", 0.9229, 0.2254, 0.6218], ["O", 0.4237, 0.318, 0.5], ["O", 0.7953, 0.0338, 0.6425], ["O", 0.29, 0.3661, 0.7556], ["Si", 0.045, 0.9109, 0.5875], ["O", 0.28, 0.4469, 0.919], ["O", 0.8707, 0.6473, 0.8892], ["Si", 0.8383, 0.599, 0.7152], ["Ta", 0.0997, 0.5257, 0.6852], ["O", 0.9084, 0.88, 0.5981], ["O", 0.2336, 0.4151, 0.6773], ["O", 0.9061, 0.8752, 0.8909], ["O", 0.3502, 0.5715, 0.7813], ["Ta", 0.8969, 0.4981, 0.9112], ["Ta", 0.3596, 0.3576, 0.7034], ["O", 0.6826, 0.4088, 0.4976], ["O", 0.7538, 0.4095, 0.8994], ["O", 0.5043, 0.9424, 0.9598], ["Si", 0.1231, 0.2268, 0.9027], ["O", 0.33, 0.8172, 0.987], ["Ta", 0.0564, 0.6557, 0.4797], ["O", 0.8994, 0.5676, 0.4689], ["O", 0.5036, 0.9051, 0.5153], ["O", 0.8271, 0.2485, 0.5183], ["Si", 0.1343, 0.08, 0.657], ["O", 0.703, 0.7803, 0.9147], ["O", 0.8701, 0.3686, 0.4411], ["Ta", 0.9483, 0.9359, 0.4951], ["Ta", 0.3754, 0.3187, 0.9321], ["O", 0.4717, 0.1795, 0.9575], ["O", 0.0541, 0.1011, 0.8949], ["O", 0.6448, 0.3254, 0.7166], ["Si", 0.2619, 0.6016, 0.5449], ["O", 0.3627, 0.8754, 0.4297], ["Ta", 0.7581, 0.6713, 0.5073], ["Si", 0.1948, 0.5561, 0.9337], ["Si", 0.316, 0.219, 0.4982], ["O", 0.2575, 0.026, 0.6733], ["O", 0.5552, 0.521, 0.4441], ["O", 0.0913, 0.3539, 0.5852], ["O", 0.8803, 0.8933, 0.4385], ["O", 0.8273, 0.5362, 0.5351], ["O", 0.2639, 0.2097, 0.9116], ["O", 0.1178, 0.7926, 0.597], ["O", 0.0444, 0.946, 0.5423], ["O", 0.5972, 0.5807, 0.8979], ["O", 0.9823, 0.3509, 0.7948], ["Si", 0.7234, 0.906, 0.8168], ["O", 0.8447, 0.9809, 0.8109], ["Si", 0.7506, 0.136, 0.5314], ["O", 0.4876, 0.1739, 0.8543], ["O", 0.9177, 0.2625, 0.728], ["O", 0.2552, 0.2098, 0.457], ["O", 0.0205, 0.3929, 0.5156], ["O", 0.7182, 0.7274, 0.4592], ["O", 0.9765, 0.8747, 0.7585], ["Si", 0.9746, 0.9794, 0.7901], ["O", 0.0687, 0.9506, 0.824], ["O", 0.2055, 0.5676, 0.9792], ["O", 0.1624, 0.6492, 0.6579], ["Si", 0.8294, 0.8981, 0.6351], ["O", 0.8228, 0.7097, 0.7444], ["O", 0.5655, 0.1218, 0.6887], ["O", 0.585, 0.4971, 0.7686], ["O", 0.6251, 0.9711, 0.8424], ["O", 0.5245, 0.3704, 0.9168], ["O", 0.0367, 0.0818, 0.6926], ["O", 0.1629, 0.4709, 0.8145], ["O", 0.9574, 0.6146, 0.6912], ["O", 0.1968, 0.982, 0.9602], ["O", 0.0651, 0.7682, 0.964], ["Si", 0.5081, 0.0419, 0.499], ["O", 0.757, 0.5822, 0.9523], ["O", 0.2419, 0.4634, 0.537], ["O", 0.0117, 0.1, 0.7696], ["Si", 0.6594, 0.7292, 0.6692], ["Ta", 0.5484, 0.3719, 0.4674], ["Si", 0.7945, 0.164, 0.6212], ["Si", 0.2123, 0.7141, 0.6194], ["O", 0.4336, 0.5087, 0.7145], ["O", 0.8977, 0.8582, 0.6764], ["Si", 0.6472, 0.6603, 0.9338], ["O", 0.8623, 0.8953, 0.989], ["O", 0.2451, 0.6781, 0.9161], ["O", 0.0874, 0.0068, 0.6198], ["O", 0.1128, 0.2933, 0.8614], ["O", 0.1028, 0.5328, 0.4481], ["Ta", 0.0468, 0.9499, 0.8771], ["O", 0.0566, 0.5295, 0.9249], ["Si", 0.6187, 0.4424, 0.8896], ["O", 0.959, 0.4495, 0.8626], ["O", 0.4832, 0.3252, 0.6655], ["O", 0.2587, 0.6122, 0.5918], ["O", 0.6226, 0.0742, 0.9098], ["Si", 0.4695, 0.5722, 0.7543], ["O", 0.3737, 0.3567, 0.9858], ["O", 0.5311, 0.0389, 0.454], ["O", 0.7507, 0.1377, 0.5784], ["O", 0.4084, 0.3713, 0.4227], ["O", 0.8232, 0.0207, 0.5147], ["Si", 0.0436, 0.3023, 0.6251], ["O", 0.035, 0.0294, 0.462], ["O", 0.144, 0.2161, 0.6439], ["Si", 0.9523, 0.125, 0.7269], ["O", 0.703, 0.7913, 0.5409], ["Si", 0.4536, 0.8152, 0.6331], ["O", 0.9267, 0.7657, 0.5033], ["Si", 0.8833, 0.3574, 0.7615], ["Si", 0.6316, 0.363, 0.761], ["Ta", 0.4182, 0.0423, 0.6929], ["O", 0.1278, 0.7735, 0.4523], ["Si", 0.807, 0.7723, 0.8835], ["O", 0.6341, 0.2572, 0.442], ["Si", 0.2343, 0.4859, 0.7733], ["O", 0.8598, 0.4805, 0.7393], ["O", 0.061, 0.2752, 0.9412], ["O", 0.4753, 0.9448, 0.6508], ["O", 0.5972, 0.6205, 0.5168], ["Si", 0.566, 0.0656, 0.9526], ["O", 0.7248, 0.8001, 0.6351], ["O", 0.7596, 0.7872, 0.8396], ["O", 0.6603, 0.102, 0.9849], ["O", 0.3608, 0.1881, 0.7131]]}, "structure_after_r2scan": {"lattice_angstrom": [[11.347, 0.0, 0.0], [0.0, 11.347, 0.0], [0.0, 0.0, 34.662]], "sites_fractional": [["Al", 0.9784, 0.985, 0.4132], ["Ga", 0.2819, 0.2625, 0.4065], ["Al", 0.973, 0.4728, 0.42], ["Ga", 0.2433, 0.7864, 0.4075], ["Al", 0.4696, 0.9655, 0.4106], ["Ga", 0.7538, 0.2766, 0.4039], ["Al", 0.4747, 0.4886, 0.3993], ["Ga", 0.7746, 0.7714, 0.4103], ["As", 0.1184, 0.3678, 0.3727], ["As", 0.3848, 0.1188, 0.3671], ["As", 0.1122, 0.8918, 0.366], ["As", 0.354, 0.6334, 0.3687], ["As", 0.6289, 0.3899, 0.3604], ["As", 0.8707, 0.1257, 0.3716], ["As", 0.6251, 0.8705, 0.3706], ["As", 0.8854, 0.6228, 0.3726], ["Al", 0.0014, 0.2473, 0.329], ["Ga", 0.2521, 0.006, 0.3267], ["Al", 0.0003, 0.7486, 0.328], ["Ga", 0.2395, 0.4945, 0.329], ["Al", 0.503, 0.249, 0.3265], ["Ga", 0.7458, 0.9984, 0.3288], ["Al", 0.4982, 0.7468, 0.3288], ["Ga", 0.7605, 0.5129, 0.3257], ["As", 0.1246, 0.125, 0.2864], ["As", 0.3754, 0.375, 0.2864], ["As", 0.1246, 0.625, 0.2864], ["As", 0.3754, 0.875, 0.2864], ["As", 0.6246, 0.125, 0.2864], ["As", 0.8754, 0.375, 0.2864], ["As", 0.6246, 0.625, 0.2864], ["As", 0.8754, 0.875, 0.2864], ["Al", 0.0, 0.0, 0.2455], ["Ga", 0.25, 0.25, 0.2455], ["Al", 0.0, 0.5, 0.2455], ["Ga", 0.25, 0.75, 0.2455], ["Al", 0.5, 0.0, 0.2455], ["Ga", 0.75, 0.25, 0.2455], ["Al", 0.5, 0.5, 0.2455], ["Ga", 0.75, 0.75, 0.2455], ["As", 0.1246, 0.375, 0.2046], ["As", 0.3754, 0.125, 0.2046], ["As", 0.1246, 0.875, 0.2046], ["As", 0.3754, 0.625, 0.2046], ["As", 0.6246, 0.375, 0.2046], ["As", 0.8754, 0.125, 0.2046], ["As", 0.6246, 0.875, 0.2046], ["As", 0.8754, 0.625, 0.2046], ["Al", 0.0, 0.25, 0.1637], ["Ga", 0.25, 0.0, 0.1637], ["Al", 0.0, 0.75, 0.1637], ["Ga", 0.25, 0.5, 0.1637], ["Al", 0.5, 0.25, 0.1637], ["Ga", 0.75, 0.0, 0.1637], ["Al", 0.5, 0.75, 0.1637], ["Ga", 0.75, 0.5, 0.1637], ["As", 0.1246, 0.125, 0.1228], ["As", 0.3754, 0.375, 0.1228], ["As", 0.1246, 0.625, 0.1228], ["As", 0.3754, 0.875, 0.1228], ["As", 0.6246, 0.125, 0.1228], ["As", 0.8754, 0.375, 0.1228], ["As", 0.6246, 0.625, 0.1228], ["As", 0.8754, 0.875, 0.1228], ["Al", 0.9959, 0.0114, 0.081], ["Ga", 0.2449, 0.2476, 0.0828], ["Al", 0.0003, 0.5005, 0.0813], ["Ga", 0.2559, 0.7425, 0.0832], ["Al", 0.5053, 0.994, 0.083], ["Ga", 0.7555, 0.2488, 0.0793], ["Al", 0.5062, 0.4986, 0.0819], ["Ga", 0.7474, 0.7489, 0.0814], ["As", 0.1187, 0.3682, 0.0393], ["As", 0.3698, 0.1148, 0.0433], ["As", 0.1156, 0.8693, 0.0466], ["As", 0.4005, 0.638, 0.0432], ["As", 0.6296, 0.3754, 0.0353], ["As", 0.8916, 0.1471, 0.0339], ["As", 0.6239, 0.8736, 0.0407], ["As", 0.882, 0.6313, 0.0388], ["Al", 0.9886, 0.3051, 0.9837], ["Ga", 0.2474, 0.9776, 0.0059], ["Al", 0.9702, 0.7946, 0.9997], ["Ga", 0.2706, 0.4968, 0.0166], ["Al", 0.4771, 0.2535, 0.0048], ["Ga", 0.7671, 0.9953, 0.0049], ["Al", 0.4833, 0.8037, 0.9893], ["Ga", 0.7755, 0.4977, 0.997], ["Ta", 0.828, 0.858, 0.7275], ["O", 0.1397, 0.5176, 0.7343], ["O", 0.3843, 0.65, 0.5306], ["Ta", 0.8563, 0.388, 0.4954], ["O", 0.3812, 0.0743, 0.5065], ["O", 0.3136, 0.7743, 0.6313], ["O", 0.5059, 0.7804, 0.5874], ["Si", 0.141, 0.3405, 0.5363], ["O", 0.7168, 0.5955, 0.6841], ["O", 0.8872, 0.4123, 0.9644], ["O", 0.0199, 0.3909, 0.6506], ["O", 0.2147, 0.2224, 0.5269], ["O", 0.5659, 0.4006, 0.8436], ["O", 0.5179, 0.6988, 0.6573], ["O", 0.4623, 0.9231, 0.7323], ["Si", 0.571, 0.086, 0.8603], ["O", 0.708, 0.2341, 0.6432], ["O", 0.179, 0.8704, 0.8903], ["Si", 0.0494, 0.3849, 0.8312], ["O", 0.6103, 0.0984, 0.5174], ["Ta", 0.2103, 0.8062, 0.9448], ["Si", 0.5549, 0.2663, 0.8287], ["O", 0.5085, 0.6974, 0.7501], ["Si", 0.6003, 0.2416, 0.6734], ["Ta", 0.5345, 0.7408, 0.5348], ["O", 0.5355, 0.2681, 0.7824], ["O", 0.6706, 0.8692, 0.7701], ["O", 0.8301, 0.0288, 0.7244], ["O", 0.7521, 0.3174, 0.7786], ["O", 0.655, 0.8145, 0.7039], ["O", 0.153, 0.6435, 0.5209], ["O", 0.5437, 0.6894, 0.962], ["O", 0.6659, 0.1868, 0.8458], ["Si", 0.5608, 0.8243, 0.7409], ["O", 0.9235, 0.2059, 0.6178], ["O", 0.4252, 0.2958, 0.4964], ["O", 0.7946, 0.0173, 0.6392], ["O", 0.2872, 0.3528, 0.7497], ["Si", 0.0411, 0.8922, 0.5859], ["O", 0.2763, 0.4399, 0.9159], ["O", 0.864, 0.6453, 0.8853], ["Si", 0.8344, 0.5816, 0.7121], ["Ta", 0.0957, 0.5088, 0.6804], ["O", 0.9089, 0.8541, 0.5992], ["O", 0.2361, 0.405, 0.6709], ["O", 0.9, 0.874, 0.8905], ["O", 0.3457, 0.5556, 0.7766], ["Ta", 0.891, 0.4968, 0.909], ["Ta", 0.3596, 0.3472, 0.6981], ["O", 0.6879, 0.3972, 0.4912], ["O", 0.7486, 0.4096, 0.8938], ["O", 0.4905, 0.9417, 0.9653], ["Si", 0.1226, 0.2259, 0.9022], ["O", 0.3239, 0.8058, 0.9846], ["Ta", 0.0589, 0.6452, 0.4765], ["O", 0.9012, 0.5535, 0.4658], ["O", 0.5062, 0.8826, 0.5098], ["O", 0.8215, 0.2294, 0.5141], ["Si", 0.1311, 0.062, 0.6552], ["O", 0.694, 0.7777, 0.9119], ["O", 0.8735, 0.3558, 0.4375], ["Ta", 0.9451, 0.9221, 0.4928], ["Ta", 0.3728, 0.3147, 0.9317], ["O", 0.4752, 0.1783, 0.9582], ["O", 0.0516, 0.1021, 0.8948], ["O", 0.6368, 0.3076, 0.7137], ["Si", 0.2653, 0.58, 0.5413], ["O", 0.3633, 0.8698, 0.4254], ["Ta", 0.7615, 0.6489, 0.5032], ["Si", 0.1918, 0.5505, 0.9301], ["Si", 0.3171, 0.198, 0.4944], ["O", 0.2542, 0.0078, 0.6716], ["O", 0.5516, 0.5111, 0.4421], ["O", 0.0922, 0.3325, 0.5809], ["O", 0.8793, 0.8833, 0.436], ["O", 0.8342, 0.5155, 0.5315], ["O", 0.2629, 0.2047, 0.9107], ["O", 0.12, 0.7756, 0.5912], ["O", 0.0359, 0.9338, 0.5415], ["O", 0.5888, 0.5776, 0.8953], ["O", 0.9772, 0.3376, 0.7931], ["Si", 0.7101, 0.9099, 0.8151], ["O", 0.8237, 0.9954, 0.8092], ["Si", 0.7462, 0.1181, 0.5287], ["O", 0.4586, 0.1719, 0.8473], ["O", 0.9161, 0.2511, 0.7252], ["O", 0.2538, 0.1963, 0.4535], ["O", 0.0245, 0.3666, 0.5105], ["O", 0.7205, 0.7099, 0.4559], ["O", 0.9521, 0.8661, 0.7638], ["Si", 0.9581, 0.9795, 0.7925], ["O", 0.0493, 0.9541, 0.8268], ["O", 0.2015, 0.5656, 0.9754], ["O", 0.1536, 0.6349, 0.6532], ["Si", 0.8277, 0.8799, 0.6353], ["O", 0.8254, 0.6936, 0.7404], ["O", 0.5608, 0.1063, 0.6826], ["O", 0.5846, 0.4848, 0.764], ["O", 0.5957, 0.9711, 0.833], ["O", 0.5208, 0.3634, 0.9135], ["O", 0.0349, 0.0695, 0.6907], ["O", 0.1575, 0.4569, 0.8095], ["O", 0.9495, 0.5901, 0.6857], ["O", 0.1955, 0.9736, 0.9552], ["O", 0.0622, 0.7627, 0.9596], ["Si", 0.5089, 0.0211, 0.4947], ["O", 0.7526, 0.5796, 0.9484], ["O", 0.2426, 0.4425, 0.5324], ["O", 0.0054, 0.0886, 0.7675], ["Si", 0.6542, 0.7128, 0.6674], ["Ta", 0.5454, 0.36, 0.4638], ["Si", 0.7937, 0.1472, 0.6183], ["Si", 0.2094, 0.6946, 0.6145], ["O", 0.4334, 0.4978, 0.7102], ["O", 0.8875, 0.8439, 0.678], ["Si", 0.6403, 0.6574, 0.9313], ["O", 0.8657, 0.8883, 0.9834], ["O", 0.2441, 0.67, 0.9113], ["O", 0.0841, 0.9852, 0.619], ["O", 0.1114, 0.2892, 0.8599], ["O", 0.1038, 0.5227, 0.4447], ["Ta", 0.0448, 0.9474, 0.8805], ["O", 0.0534, 0.5276, 0.9197], ["Si", 0.6116, 0.4395, 0.8866], ["O", 0.9531, 0.4458, 0.8591], ["O", 0.484, 0.3139, 0.6603], ["O", 0.2531, 0.5886, 0.5882], ["O", 0.5653, 0.0454, 0.9034], ["Si", 0.4668, 0.5582, 0.751], ["O", 0.3685, 0.3565, 0.9841], ["O", 0.5384, 0.0241, 0.4503], ["O", 0.7472, 0.1237, 0.5756], ["O", 0.4073, 0.3631, 0.4196], ["O", 0.8162, 0.0014, 0.5124], ["Si", 0.0449, 0.2816, 0.6208], ["O", 0.0302, 0.0199, 0.4608], ["O", 0.1449, 0.1956, 0.6398], ["Si", 0.9485, 0.1126, 0.7247], ["O", 0.7064, 0.7701, 0.538], ["Si", 0.4517, 0.7974, 0.6295], ["O", 0.9279, 0.7508, 0.5], ["Si", 0.8797, 0.3428, 0.7597], ["Si", 0.6277, 0.3484, 0.7581], ["Ta", 0.4153, 0.0264, 0.6901], ["O", 0.1269, 0.7635, 0.4487], ["Si", 0.8019, 0.7723, 0.8823], ["O", 0.6286, 0.2472, 0.4371], ["Si", 0.2295, 0.4701, 0.769], ["O", 0.8533, 0.4653, 0.7374], ["O", 0.0614, 0.2793, 0.9399], ["O", 0.4698, 0.9258, 0.6489], ["O", 0.6006, 0.6016, 0.5132], ["Si", 0.5571, 0.0557, 0.9504], ["O", 0.7203, 0.785, 0.6339], ["O", 0.7523, 0.7955, 0.8385], ["O", 0.6824, 0.0822, 0.9687], ["O", 0.3598, 0.1769, 0.7071]]}, "definitions": "The barrier for holes is the channel's valence edge less the insulator's, and that for electrons is the insulator's conduction edge less the channel's. By our own rule, the glass's valence edge passes over one filled level for every 20 anions, which in oxides usually puts it 0.2 to 0.7 eV under the highest, and with nitrogen can put it further. Its conduction edge passes over up to as many empty levels that are spread over fewer than ten atoms.", "run_times": ["r²SCAN and HSE06 on the channel's crystal in our DFT code (8 atoms): 41 s on 16 vCPUs (AMD EPYC).", "melt, quench and vibrations of the glass with PET-MAD, 6 runs (107 atoms): 2,480 to 3,565 s each on 4 vCPUs (AMD EPYC).", "r²SCAN relaxation of the glass in our DFT code, 6 runs (107 atoms): 156 to 542 s each on 16 vCPUs (Intel Xeon).", "levels of the glass in our DFT code, once with HSE06 and twice with dielectric-dependent PBE0, 6 runs (107 atoms): 221 to 719 s each on 16 vCPUs (AMD EPYC, Intel Xeon).", "melt and quench of the insulator on the channel with PET-MAD, 10 runs (245 atoms): 529 to 1,305 s each on 16 vCPUs (AMD EPYC, Intel Xeon).", "r²SCAN relaxation of the stack in our DFT code, 10 runs (245 atoms): 223 to 1,096 s each on 16 vCPUs (AMD EPYC, Intel Xeon)."]}